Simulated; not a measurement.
{"formula": "KHF2", "space_group": "I4/mcm", "property": "relaxed structure and ground state", "method": {"name": "RPBE", "program": "dft", "in_general": "The crystal is relaxed with density functional theory in a plane-wave PAW code, using RPBE, a GGA functional, with spin. DFT starts from a learned potential's guess (PET-MAD or PET-OMat) where that lies near the starting structure, and from the starting structure too where the guess goes far. A few collinear magnetic orders are tried wherever a moment survives, and the relaxation keeps the starting symmetry unless such an order lowers it. All this is at 0 K, for perfectly ordered crystals, without zero-point energy, spin–orbit coupling, a Hubbard U or long-range dispersion forces."}, "structure": {"cell": {"a": 5.941, "c": 7.19}, "sites": [["K", "4a", 0, 0, 0.25], ["H", "4d", 0, 0.5, 0], ["F", "8h", 0.1374, 0.6374, 0]], "relaxed_in": "RPBE", "starting_structure": "a measured one from the Crystallography Open Database", "before_relaxation": {"space_group": "I4/mcm", "cell": {"a": 5.67, "c": 6.81}, "sites": [["K", "4a", 0, 0, 0.25], ["H", "4d", 0, 0.5, 0], ["F", "8h", 0.1408, 0.6408, 0]]}}, "values": {"volume_Å3_per_atom": 15.86, "density_g_per_cm3": 2.04, "formation_energy_eV_per_atom": -2.189, "band_gap_eV": 6.77, "least_direct_gap_eV": 6.8, "magnetic_order": "none"}, "measured": ["Measured at an unlisted temperature: a = 5.670 Å and c = 6.810 Å (Peterson and Levy, The Journal of Chemical Physics, 1952; COD 1009029). The relaxed volume is 15.9% larger. In the measured cell, the relaxed fractional coordinates put every atom within 0.03 Å of its measured place."], "notes_on_the_results": {"notes": ["Relaxed KHF₂: space group I4/mcm, 8 atoms in the primitive cell, 15.86 Å³ per atom, 2.04 g/cm³", "Neighbours: K has 8 F at 2.92 Å [KF₈ square antiprism]. H has 2 F at 1.15 Å (180° apart). F has 1 H at 1.15 Å and 4 K at 2.92 Å. The shortest K–K distance is 3.60 Å.", "Formation energy: −2.189 eV per atom, from bcc K (space group Im-3m), H₂ molecules and F₂ molecules.", "Magnetism: no moments survive from a start with parallel spins.", "Band gap (RPBE): 6.77 eV, indirect, from the zone-boundary point k = (0, 0, 1) to Γ. The least direct gap is 6.80 eV, at Γ. Here k is in the reciprocal axes of the conventional cell."]}, "run_times": {"this_calculation": ["RPBE single point, 2 runs (8 atoms): 2 s (7×7×7 k-mesh) and 3 s (5×5×5 k-mesh, spin-polarised) on 4 vCPUs (AMD EPYC).", "RPBE relaxation, 2 runs (8 atoms): 2 s (4×4×4 k-mesh, 2 steps) and 5 s (5×5×5 k-mesh, 7 steps) on 4 vCPUs (AMD EPYC).", "RPBE single point with band energies, 2 runs (8 atoms, 4×4×4 k-mesh): 2 s (bands at 62 k-points) and 3 s (bands at 16 k-points) on 4 vCPUs (AMD EPYC).", "Together these used 68 vCPU-seconds."]}}